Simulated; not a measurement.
{"formula": "Na3CoO2", "space_group": "P4_2/mnm", "property": "lattice thermal conductivity", "of": {"temperature_K": 300}, "method": {"name": "the phonons' Boltzmann equation with three-phonon, four-phonon and isotope scattering but none by spins, and wave-like tunnelling between branches, on forces from r²SCAN", "program": "The DFT code, phono3py 4.13 and FourPhonon 1.3, with our own scripts for the force constants", "known_error": "In our test of r²SCAN near 300 K on 7 crystals with such strongly damped phonons, it was typically a factor of 1.4 from the measured value, and mostly too low. None of those was a metal or a magnet, or held hydrogen."}, "notes": ["The crystal is taken as perfectly ordered, and any mixing of its elements on one kind of site, as in a solid solution, would usually lower the conductivity, and greatly if their masses differ widely.", "The conductivity is a mean over directions, for the perfect lattice as it is at 0 K, whether or not that survives to this temperature.", "The force constants were fitted to the forces in 30 randomly displaced supercells, with Born charges found by perturbation theory with PBEsol+U, on the crystal as relaxed in that, with a U of 3.32 eV on Co.", "The strongest bonds set the cubic forces' share, which says little of a loosely held atom.", "The carriers' medians are weighted by the heat that each mode carries, and that of the free path needn't be the product of the other two. These medians follow whichever modes still carry the heat, so more scattering can raise them.", "Branches are counted from the lowest at each wavevector.", "The phonons' mesh has 275 wavevectors, and a listed mode's share of the heat is that of all its equivalent wavevectors together. The modes nearest Γ also stand for the longer waves that the mesh misses, so their shares, and those of the lowest frequencies, depend on the mesh.", "Tunnelling between branches is in the conductivity, and is left out of the shares of the heat and of the medians.", "An element's sites are numbered in the order in which the structure lists them.", "The heat capacity and the diffusivity too are the vibrations' alone.", "Wavevectors q are in the reciprocal axes of the conventional cell.", "The remaining notes are on the crystal's structure and ground state.", "r²SCAN can choose the wrong magnetic order, or give one to a crystal that really has none.", "r²SCAN puts the magnetic metals Cr, Fe and Co too low in energy beside many of their compounds, so this crystal's energy above the hull may be too high."], "caution": "Some of these results are doubtful; see the notes after them.", "values": {"conductivity_W_per_m_K": 2.2, "conductivity_by_axis_W_per_m_K": {"a": 2.1, "b": 2.1, "c": 2.4}, "isotopically_pure_conductivity_W_per_m_K": 2.2, "conductivity_in_100_nm_grains_W_per_m_K": 1.8, "conductivity_by_axis_within_one_100_nm_grain_W_per_m_K": {"a": 1.8, "b": 1.8, "c": 2.0}, "frequency_below_which_heat_is_carried_in_100_nm_grains_cm-1": {"50%": 59, "90%": 224}, "percent_of_heat_by_the_lowest_three_branches_in_100_nm_grains": 50, "lattice_thermal_diffusivity_mm2_per_s": 1.0, "isochoric_heat_capacity_MJ_per_m3_K": 2.14, "heat_carriers": {"median_free_path_nm": 12, "median_speed_km_per_s": 2.3, "median_lifetime_ps": 4.2, "percent_of_heat_capacity_that_carries_half_the_heat": 1.1}, "frequency_below_which_heat_is_carried_cm-1": {"50%": 49, "90%": 201}, "percent_of_heat_by_frequency_cm-1": {"0 to 50": 51, "50 to 100": 21, "100 to 150": 11, "150 to 200": 7, "200 to 250": 5, "250 to 300": 3, "over 300": 2}, "percent_of_heat_by_branch": {"1": 25, "2": 19, "3": 15, "4": 4, "5": 2, "6": 1, "7 to 72": 34}, "modes_that_carry_the_most_heat": [{"branch": 3, "at": "q = (1/5, 0, 0)", "equivalent_wavevectors": 4, "frequency_cm-1": 36, "speed_km_per_s": 5.0, "lifetime_ps": 12, "percent_of_heat": 4.9}, {"branch": 3, "at": "q = (1/5, 0, 1/11)", "equivalent_wavevectors": 8, "frequency_cm-1": 44, "speed_km_per_s": 4.4, "lifetime_ps": 7.7, "percent_of_heat": 4.1}, {"branch": 1, "at": "q = (1/5, 0, 0)", "equivalent_wavevectors": 4, "frequency_cm-1": 14, "speed_km_per_s": 2.0, "lifetime_ps": 57, "percent_of_heat": 3.9}, {"branch": 1, "at": "q = (1/5, 1/5, 1/11)", "equivalent_wavevectors": 8, "frequency_cm-1": 25, "speed_km_per_s": 2.3, "lifetime_ps": 22, "percent_of_heat": 2.8}, {"branch": 2, "at": "q = (0, 0, 1/11)", "equivalent_wavevectors": 2, "frequency_cm-1": 13, "speed_km_per_s": 2.1, "lifetime_ps": 82, "percent_of_heat": 2.7}, {"branch": 1, "at": "q = (0, 0, 1/11)", "equivalent_wavevectors": 2, "frequency_cm-1": 13, "speed_km_per_s": 2.1, "lifetime_ps": 82, "percent_of_heat": 2.7}, {"branch": 2, "at": "q = (1/5, 1/5, 1/11)", "equivalent_wavevectors": 8, "frequency_cm-1": 37, "speed_km_per_s": 3.9, "lifetime_ps": 6.1, "percent_of_heat": 2.2}, {"branch": 3, "at": "q = (0, 0, 1/11)", "equivalent_wavevectors": 2, "frequency_cm-1": 36, "speed_km_per_s": 5.2, "lifetime_ps": 10, "percent_of_heat": 2.1}], "heat_capacity_weighted_anharmonic_linewidth_percent_of_frequency": 4.1, "cubic_forces_at_classical_thermal_displacements_percent_of_harmonic": 25, "four_phonon_percent_of_heat_carrying_phonons_scattering": 13, "tunnelling_percent_of_conductivity": 21}, "structure": {"cell": {"a": 9.319, "c": 4.62}, "sites": [["Na", "4f", 0.1409, 0.1409, 0], ["Na", "8i", 0.1577, 0.4729, 0], ["Co", "4g", 0.1781, 0.8219, 0], ["O", "8i", 0.0404, 0.6939, 0]], "relaxed_in": "r²SCAN", "starting_structure": "a calculated one from the Materials Project"}, "ground_state": {"method": "r²SCAN", "program": "dft", "energy_above_hull_meV_per_atom": 2, "magnetic_order": "antiferromagnetic"}, "notes_on_the_results": {"notes": ["Those differ slightly, which adds to the error of any difference between the runs, and can by itself fail a check.", "The forces are those of the antiferromagnetic state that was calculated, at 0 K. Its spins then have less symmetry than the crystal, so the fit averages the force constants over their domains, and misses the harmonic forces by 0.4%. Heat that the spins carry is left out, and so is their scattering of phonons. That scattering would lower the lattice's part, above all where the spins are disordered. In our test at 300 K, MnF₂, MnO and MnTe, and NiO and Fe₂O₃ with a U, came out at 0.7 to 1.4 times their measured conductivities, but Cr₂O₃ at 3.4 times.", "The conductivity would be 14% higher without four-phonon scattering, and unchanged in the relaxation-time approximation.", "Our own correction for the longest sound waves, which phono3py's mesh samples poorly, gives 11% of the conductivity.", "The grains' walls are taken to scatter every phonon. The conductivity in grains includes 0.46 W/(m K) of tunnelling, which was calculated again with the walls' scattering added to the modes' widths. The values by axis within one grain include tunnelling.", "Tunnelling isn't calculated again for the mean values without four-phonon scattering and with one isotope of each element, but is held at 0.46 W/(m K).", "By the fitted force constants, the lowest optical mode at Γ is 66 cm⁻¹, moving the atoms mostly along c, with 95% of its kinetic energy on Na (86% on Na1); and the lowest mode of the waves that double the cell, at M, is 35 cm⁻¹, moving the atoms mostly along c, with 59% of its kinetic energy on Na (30% on Na2 and 28% on Na1), 21% on O and 21% on Co. Under 40 cm⁻¹ the fit can be off by tens of cm⁻¹, and can hide a weak instability. A mode can be low because its atoms are heavy, so these shares needn't show which atom is held most loosely.", "At 300 K its phonons are strongly damped. Heat then also shifts their frequencies, which is left out, and can change the value by a third or more.", "A separate calculation of its harmonic spectrum, by frozen waves, found no imaginary mode at its own wavevectors.", "The remaining notes are on the crystal's structure and ground state.", "Learned potentials relaxed some other structures of this formula and put them higher, and DFT didn't calculate them, so one may still be lower.", "Without a U, the gap in r²SCAN of a compound with moments on an open d shell can be several times too narrow."]}, "run_times": {"this_property": ["Drawing of randomly displaced supercells: 3 s on 4 vCPUs (AMD EPYC).", "r²SCAN single point, 22 runs (spin-polarised): from 11 min (144 atoms, 4 k-points) to 81 min (240 atoms, 4 k-points) on 16 vCPUs, summing to 9.3 h.", "r²SCAN single point, 2 runs (240 atoms, 2×2×2 k-mesh, spin-polarised): 42 to 43 min each on 32 vCPUs (AMD EPYC).", "r²SCAN single point, with its SCF unconverged, 10 runs (spin-polarised): from 31 min (240 atoms, 1 k-point) to 2.7 h (240 atoms, 2 k-points) on 16 vCPUs (AMD EPYC), summing to 10 h.", "r²SCAN single point, 10 runs (spin-polarised): from 42 min (240 atoms, 1 k-point) to 4.9 h (240 atoms, 2 k-points) on 32 vCPUs, summing to 31 h.", "PBEsol+U single point, 3 runs (48 atoms, spin-polarised): from 21 s (3×3×3 k-mesh) to 34 s (45 k-points) on 16 vCPUs (AMD EPYC), summing to 76 s.", "PBEsol+U search for the lowest filling of the orbitals (48 atoms, 2×2×2 k-mesh, spin-polarised, light settings): 3.2 min on 16 vCPUs (AMD EPYC).", "PBEsol+U relaxation (48 atoms, 3×3×3 k-mesh, spin-polarised, 4 steps): 36 s on 16 vCPUs (AMD EPYC).", "PBEsol+U single point with band energies, 2 runs (48 atoms, 45 k-points, spin-polarised): 47 s (bands at 13 k-points) and 61 s (bands at 26 k-points) on 16 vCPUs (AMD EPYC).", "PBEsol+U DFPT permittivity and Born charges with their ground state (48 atoms, 3×3×3 k-mesh, 4×4×4 k-mesh for the field's response in a reduced basis, spin-polarised): 14 min on 32 vCPUs (AMD EPYC).", "phono3py and FourPhonon, phonon Boltzmann transport with three-phonon scattering and randomly sampled four-phonon processes, after a fit of force constants to given forces (24 atoms, 275 three-phonon q-points): 5.6 min on 16 vCPUs (AMD EPYC).", "Together these used 1372 vCPU-hours."]}}